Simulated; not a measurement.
{"formula": "CdBiSb", "space_group": "C2/m", "property": "relaxed structure and formation energy", "method": {"name": "r²SCAN+rVV10", "program": "our DFT code"}, "notes": ["The values with spin–orbit coupling rest on a further run, with no atom moved. All the others leave it out. In our tests on six compounds, our DFT code and VASP differed by 0.01 eV per atom on average in the coupling's effect on the formation energy.", "The hull is built from a list of measured and predicted phases of these elements, in the same method. Most of those were relaxed by a learned potential and then loosely by DFT, which in a few left the potential's cell as it was.", "Without spin–orbit coupling, which lowers free atoms of Tl, Pb, Bi and Po, the cohesive energy is too high.", "The states at the Fermi level are averaged over about 0.1 eV.", "Our list of phases has no other structure of this formula, so none was compared."], "values": {"formation_energy_eV_per_atom": 0.07, "energy_above_hull_meV_per_atom": 124, "cohesive_energy_eV_per_atom": 2.15, "band_gap_eV": 0.0, "states_at_fermi_level_per_eV_per_atom": 0.39, "unenhanced_sommerfeld_coefficient_mJ_per_K2_per_mol_of_atoms": 0.93, "density_g_per_cm3": 8.56, "volume_Å3_per_atom": 28.67, "magnetic_order": "none", "formation_energy_with_spin_orbit_eV_per_atom": 0.08, "band_gap_with_spin_orbit_eV": 0.0, "states_at_fermi_level_with_spin_orbit_per_eV_per_atom": 0.4, "dimensions_of_bonding": 3, "is_polar": false, "nearest_neighbours_Å": {"Cd–Sb": 2.97, "Cd–Bi": 3.12}, "neighbours": {"Cd": "2 Sb at 2.97 Å, 4 Bi (2 at 3.12 and 2 at 3.78 Å) and 2 Cd at 3.14 and 3.21 Å", "Bi": "4 Cd (2 at 3.12 and 2 at 3.78 Å) and 4 Sb (2 at 3.13, 1 at 3.16 and 1 at 3.17 Å)", "Sb": "2 Cd at 2.97 Å and 4 Bi (2 at 3.13, 1 at 3.16 and 1 at 3.17 Å)"}, "lowest_mixture_of_other_formulas": [{"formula": "CdSb", "space_group": "Pbca", "share_of_atoms": 0.667, "formation_energy_eV_per_atom": -0.082, "structure_is_from": "the Materials Project"}, {"formula": "Bi", "share_of_atoms": 0.333}], "energy_above_that_mixture_meV_per_atom": 124}, "structure": {"cell": {"a": 13.066, "b": 4.247, "c": 6.327, "beta": 101.5}, "sites": [["Cd", "4i", 0.0082, 0, 0.2561], ["Bi", "4i", 0.3386, 0, 0.2971], ["Sb", "4i", 0.3403, 0, 0.7988]], "relaxed_in": "r²SCAN+rVV10", "before_relaxation": {"source": "a calculated one from the Alexandria database", "space_group": "C2/m", "cell": {"a": 13.294, "b": 4.236, "c": 6.547, "beta": 105.92}, "sites": [["Cd", "4i", 0.0055, 0, 0.2534], ["Bi", "4i", 0.3354, 0, 0.3165], ["Sb", "4i", 0.3428, 0, 0.8256]]}}, "notes_on_the_results": {"notes": ["DFT reaches this structure both by itself and after a learned potential has taken the relaxation's first steps. No distortion of lower symmetry was looked for, except any that an order of spins or orbitals brings, so the crystal may be unstable against one.", "The formation energy is relative to hcp Cd, rhombohedral Bi and rhombohedral Sb.", "No lower state came from starting with parallel spins."], "on_the_method": {"known_error": "On compounds with a large volume per atom in our tests, it missed measured formation enthalpies by 0.06 eV per atom and volumes by 1.7% on average. Its competing phases and elements may have used any of our builds. Put on one zero, their energies agreed within 0.13 meV per atom in nine of ten, but about one magnetic run in fifty ended in another state."}}, "run_times": {"relaxation_and_ground_state": ["The learned potential PET-MAD, first guess at the structure, which DFT may not use (6 atoms): 16 s on 4 vCPUs (Intel Xeon).", "Our DFT code, r²SCAN+rVV10 single point, 3 runs (6 atoms): from 13 s (192 k-points, light settings) to 19 s (64 k-points, spin-polarised) on 4 vCPUs (Intel Xeon), summing to 49 s.", "Our DFT code, r²SCAN+rVV10 single point, 3 runs (6 atoms): from 7 s (192 k-points, spin-polarised, light settings) to 15 s (576 k-points) on 16 vCPUs (Intel Xeon), summing to 30 s.", "Our DFT code, r²SCAN+rVV10 relaxation, 3 runs (6 atoms): from 10 s (100 k-points, 5 steps) to 43 s (576 k-points, 6 steps) on 16 vCPUs (Intel Xeon), summing to 85 s.", "Our DFT code, r²SCAN+rVV10 relaxation (6 atoms, 80 k-points, 6 steps): 21 s on 4 vCPUs (Intel Xeon).", "Our DFT code, r²SCAN+rVV10 single point with band energies (6 atoms, 270 k-points, bands at 348 k-points): 15 s on 16 vCPUs (Intel Xeon).", "Our DFT code, r²SCAN+rVV10 single point with density of states (6 atoms, 135 k-points, 1,080-point k-mesh for the density of states): 13 s on 16 vCPUs (Intel Xeon).", "Our DFT code, r²SCAN+rVV10+SOC single point with density of states (6 atoms, 135 k-points, 1,080-point k-mesh for the density of states): 35 s on 16 vCPUs (Intel Xeon).", "Together these used 53 vCPU-minutes."]}}